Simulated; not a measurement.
{"formula": "AgGaTeSe", "space_group": "Cc", "property": "piezoelectric response", "method": {"name": "r²SCAN+rVV10, from the Berry phases and stresses of strained cells, the Born charges and the vibrations at Γ, at 0 K, with the response to a field in r²SCAN", "program": "dft", "known_error": "In our tests of r²SCAN on three crystals like wurtzite, d₃₃ was 2 to 20% from the measured one, and a soft crystal's coefficients, or those whose electrons' and atoms' parts largely cancel, can be much further off."}, "notes": ["The coefficients are the independent ones of one domain, in Voigt's notation, with x along a and y in the plane of a and b. e is for a held strain, and d for a free crystal.", "The values leave out spin–orbit coupling.", "The remaining notes are on the crystal's structure and ground state.", "r²SCAN+rVV10 puts Cu's and Ag's filled d levels too high, so such a compound's gap is typically 0.6 to 1.1 eV too narrow, and can close."], "caution": "Some of these results are doubtful; see the notes after them.", "values": {"largest_longitudinal_e_C_per_m2": 0.15, "largest_longitudinal_d_pC_per_N": 3.6, "largest_shear_d_pC_per_N": 9.7, "size_of_hydrostatic_d_pC_per_N": 0.6, "largest_longitudinal_g_mV_m_per_N": 35.3, "largest_thickness_coupling_k2_percent": 0.3, "largest_shear_thickness_coupling_k2_percent": 1.9, "largest_clamped_film_e31f_C_per_m2": 0.25, "largest_harvesting_figure_GPa": 0.6, "e_C_per_m2": {"e11": -0.04, "e12": 0.07, "e13": 0.05, "e15": -0.19, "e24": 0.17, "e26": 0.04, "e31": 0.05, "e32": -0.03, "e33": 0.0, "e35": 0.05}, "d_pC_per_N": {"d11": -1.9, "d12": 1.4, "d13": 1.1, "d15": -8.9, "d24": 7.4, "d26": 3.7, "d31": 1.1, "d32": -0.9, "d33": 0.0, "d35": 2.4}, "elastic_constants_GPa": {"C11": 82.7, "C12": 35.6, "C13": 47.7, "C22": 83.4, "C23": 47.9, "C33": 64.2, "C44": 23.1, "C55": 22.0, "C66": 12.4, "C15": -2.4, "C25": 2.9, "C35": -0.1, "C46": -1.3}}, "structure": {"cell": {"a": 8.705, "b": 8.712, "c": 7.11, "beta": 126.14}, "sites": [["Ag", "4a", 0, 0.1362, 0], ["Ga", "4a", 0.0219, 0.3845, 0.4986], ["Te", "4a", 0.1508, 0.1346, 0.7493], ["Se", "4a", 0.1265, 0.3905, 0.2487]], "relaxed_in": "r²SCAN+rVV10", "starting_structure": "a calculated one from the Open Quantum Materials Database"}, "ground_state": {"method": "r²SCAN+rVV10", "program": "dft", "energy_above_hull_meV_per_atom": 12, "magnetic_order": "none"}, "notes_on_the_results": {"notes": ["The longitudinal e is largest in size along (x, y, z) = (−0.73, 0.00, 0.68), at −0.15 C/m². Of that, +0.67 comes from the electrons with the atoms held, and −0.82 from the atoms' shifts.", "A plate's most nearly longitudinal thickness vibration has a coupling k² of up to 0.3%, with the plate's normal along (x, y, z) = (−0.72, 0.00, 0.70). Along it, the static permittivity with the cell held is 11.3, and the stiffness against stretching is 85 GPa. A shear thickness vibration's k² is up to 1.9%, with the normal along (x, y, z) = (−0.98, 0.00, 0.21).", "In a film that its substrate holds in the plane, the transverse coefficient e₃₁,f, which is the charge on its faces for a stretch in the plane, is up to 0.25 C/m² in size, with the film's normal along (x, y, z) = (−0.66, 0.00, 0.75). The harvesting figure e₃₁,f²/ε is up to 0.6 GPa, with the normal along (x, y, z) = (−0.66, 0.00, 0.75), where the film's relative permittivity is 11.4.", "In size, the largest longitudinal d is 3.6 pC/N, along (x, y, z) = (0.92, 0.00, 0.39). The largest voltage coefficient g of a plate with electrodes on its faces, which is d over the free crystal's permittivity, both along its normal, is 35.3 mV m/N, along (x, y, z) = (0.92, 0.00, 0.38). The largest shear coefficient of any cut is 9.7 pC/N in size, with the field along (x, y, z) = (−0.98, 0.00, 0.19), and the shear in a plane that contains the field. The hydrostatic coefficient, which is the polarisation that an equal pressure on all sides gives, is 0.6 pC/N in size.", "The electrons' and the atoms' parts largely cancel, so e and the figures that follow from it are rough."]}, "run_times": {"this_property": ["r²SCAN+rVV10 finite-difference Γ-point phonons with their ground state (8 atoms, 180 k-points): 14 min on 16 vCPUs (Intel Xeon).", "r²SCAN DFPT permittivity and Born charges with their ground state (8 atoms, 180 k-points, 10×10×10 k-mesh for the field's response in a reduced basis): 4.2 min on 16 vCPUs (AMD EPYC).", "r²SCAN DFPT permittivity and Born charges with their ground state (8 atoms, 768 k-points, 3,528-point k-mesh for the field's response in a reduced basis): 10 min on 32 vCPUs (AMD EPYC).", "r²SCAN+rVV10 single point with Berry-phase polarisation, 9 runs (8 atoms, 448 k-points): 48 s to 1.8 min each on 16 vCPUs, summing to 11 min.", "Together these used 13 vCPU-hours."]}}